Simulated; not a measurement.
{"material": "amorphous B₆₉C₃₁ at 2.101 g/cm³", "nominal_atomic_percent": {"B": 69.0, "C": 31.0}, "how_its_cells_were_made": "Learned potentials (NEPs) cooled 6 melts of about 100 atoms (starting temperature 2900 to 3300 K) at 6.3 to 29 K/ps, at the stated density. Of several coolings of each, the amorphous one of lowest energy was annealed by the learned potential PET-MAD. The amorphous ones were 6 from NEP89. VASP, in r²SCAN+rVV10 without spin, then relaxed each glass's atoms at 0 K. Springs hindered gas molecules from forming while it was hot. The density is an input. So fast a quench leaves far more dangling bonds than a real film has, and the composition may really crystallise or unmix.", "cell": "Number 6 of 6. One cell's values scatter about the glass's.", "atoms_in_the_cell": {"B": 70, "C": 31}, "structure": {"method": "A learned potential's quench, last relaxed in r²SCAN+rVV10 by our DFT code.", "cubic_cell_side_angstrom": 9.627, "positions_angstrom": {"B": [[3.38, 4.31, 0.03], [0.29, 1.31, 6.46], [3.96, 1.21, 2.5], [6.29, 3.09, 2.84], [2.5, 7.2, 6.74], [7.02, 4.4, 0.44], [4.91, 9.47, 1.44], [4.28, 7.06, 2.36], [7.3, 5.43, 4.33], [1.36, 0.99, 3.63], [4.63, 9.17, 8.19], [6.07, 7.25, 6.55], [7.29, 6.66, 5.55], [8.65, 5.44, 5.53], [8.31, 5.81, 1.17], [4.98, 4.28, 4.73], [2.09, 4.76, 7.56], [2.83, 2.51, 4.59], [5.08, 2.02, 3.55], [4.55, 8.56, 4.23], [7.03, 0.58, 6.5], [2.86, 8.21, 8.28], [4.22, 1.42, 0.89], [6.04, 7.22, 1.86], [4.38, 6.6, 6.37], [6.03, 7.98, 8.21], [5.27, 0.27, 3.25], [0.3, 4.93, 0.99], [0.08, 7.92, 8.5], [7.95, 3.57, 7.5], [7.43, 8.2, 2.53], [5.48, 5.74, 2.71], [3.93, 8.95, 6.61], [8.99, 0.66, 9.55], [9.03, 1.92, 5.04], [4.7, 2.75, 1.8], [3.44, 6.55, 8.16], [8.84, 7.42, 2.04], [4.52, 7.63, 9.1], [8.9, 7.2, 5.2], [5.16, 2.51, 9.58], [1.15, 9.49, 6.14], [1.29, 7.2, 0.66], [0.29, 5.51, 7.01], [6.93, 0.21, 2.26], [6.62, 5.73, 1.32], [3.85, 6.37, 3.94], [6.55, 2.28, 6.25], [6.68, 1.43, 3.65], [7.48, 7.39, 0.88], [0.81, 9.61, 9.5], [7.67, 1.27, 0.82], [8.67, 0.34, 5.76], [4.16, 3.35, 7.24], [8.52, 0.79, 7.55], [5.78, 9.05, 6.81], [8.39, 5.64, 9.05], [5.23, 6.39, 7.96], [6.53, 0.07, 0.38], [0.99, 9.04, 4.22], [7.67, 2.16, 2.28], [2.65, 4.97, 5.76], [5.74, 4.86, 8.53], [6.55, 1.67, 9.12], [9.62, 5.85, 2.57], [0.68, 3.54, 1.93], [1.78, 7.95, 3.22], [7.78, 7.08, 3.89], [5.03, 0.74, 9.28], [6.67, 2.84, 0.98]], "C": [[1.58, 8.4, 9.24], [8.54, 8.99, 8.7], [7.4, 1.56, 5.1], [8.9, 5.87, 3.97], [0.37, 2.95, 5.96], [0.06, 1.85, 3.61], [5.09, 2.85, 6.08], [2.2, 3.07, 2.18], [3.33, 7.73, 3.53], [2.42, 8.73, 6.53], [9.18, 2.56, 2.57], [4.58, 3.73, 8.75], [7.3, 1.92, 7.69], [7.35, 4.6, 8.5], [1.12, 5.83, 9.52], [3.31, 3.58, 1.47], [4.03, 5.45, 5.16], [2.65, 3.61, 6.81], [1.86, 3.05, 5.72], [9.57, 8.65, 5.31], [4.93, 8.11, 5.69], [2.53, 1.83, 3.08], [6.12, 4.54, 3.63], [9.21, 4.05, 6.64], [1.65, 5.9, 6.38], [2.49, 5.36, 8.93], [0.01, 6.32, 8.4], [4.66, 7.87, 1.09], [0.83, 7.25, 2.15], [4.38, 2.65, 4.79], [7.19, 8.42, 9.25]]}}, "density": {"method": "It's an input.", "g_per_cm3": 2.1}, "pressure": {"method": "The static pressure at that density, in r²SCAN+rVV10 by our DFT code.", "known_error": "It was within 1.5 GPa of VASP's in 19 films. It depends on the quench, and isn't a prediction of a deposited film's stress.", "gpa": -8.9}, "thermal_conductivity": {"method": "Calculated by the harmonic theory of Allen and Feldman, in r²SCAN+rVV10 without spin, by our plane-wave PAW DFT code. That relaxed the cell's atoms again at its volume, to 0.003 eV/Å, and found its force constants by perturbation theory, at 500 eV and the k-point (¼, ¼, ¼). They were interpolated to 4×4×4 wavevectors. The long-ranged forces of the Born charges are left out in this cell, where the filled and empty levels at that k-point, which may be a defect's, lie within 0.5 eV, and the levels there are smeared by 0.05 eV. A mode's diffusivity sums its couplings to the others by the heat flux, and we gave that sum's delta function a Gaussian's standard deviation of 2.1 meV, which is four spacings of the lower half of the modes. The modes have Bose–Einstein statistics, and the structure is frozen at every temperature. Anharmonicity, the long free paths of sound waves, any electrons' heat and a film's interfaces are left out.", "known_error": "It failed its check, and can read far too low. For 17 films of silicon nitride, silicon and carbon at room temperature, it gave a median 0.7 of the measured value, and 0.4 to 1.0 for eight in ten. It told them apart no better than one constant does. Hydrogenated silicon came out at a third of the measured value, and a bulk diamond-like carbon at under a tenth. Three carbon films read 0.8 to 1.5 at room temperature, and 0.4 to 0.9 at 100 K.", "cautions": ["Some of these results are doubtful; see the notes after them."], "at_300_k_w_per_m_k": 1.46, "along_x_y_and_z_at_300_k_w_per_m_k": [1.6, 1.34, 1.45], "by_temperature_w_per_m_k": {"100 K": 0.421, "150 K": 0.744, "200 K": 1.04, "250 K": 1.28, "300 K": 1.46, "400 K": 1.72, "500 K": 1.87, "600 K": 1.97}, "notes_on_the_results": {"cautions": ["In this cell, halving or doubling the Gaussian changes the value at 100 K by 22%."]}}, "run_times": ["r²SCAN+rVV10 relaxation, perturbation theory and Allen–Feldman sums in our DFT code (101 atoms): 287 s on 16 vCPUs (AMD EPYC)."]}